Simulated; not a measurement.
{"formula": "RbFeOsO6", "space_group": "P312", "property": "magnetic ordering temperature, exchange couplings and magnons", "method": {"name": "r²SCAN+U (U = 2.5 eV on Fe) fit to collinear orders' energies, with a classical Monte Carlo", "program": "The DFT code and UppASD 6.0.2", "known_error": "On oxides and fluorides with a U it was mostly too low, and came within a quarter of the measured ordering temperature for 7 of 9 in our first test but only 1 of 11 in a second, where it gave 0.1 to 2 times the measured one, and it was far too high for a ferromagnetic iodide."}, "notes": ["These values belong to the calculated collinear order, which may well not be the real one, and another order would have others.", "The couplings are from the energies of collinear orders, with the relaxed crystal held. 16 runs were made, in cells of up to 36 atoms. The k-meshes have 36 to 75 points.", "The model leaves out anisotropy, which can hold a collinear order against a small gain.", "The Curie–Weiss temperature is much rougher than an ordering temperature, and can have the wrong sign where couplings compete.", "A coupling's neighbours are the number of such pairs that an atom of its first site has, on average.", "With the same couplings, quantum spins S would have mean-field and Curie–Weiss temperatures (S + 1)/S times as large as these classical ones.", "With a U the couplings and magnons may still be too strong. Classical spins order too low, which can hide that in the temperature.", "The values leave out spin–orbit coupling.", "The remaining notes are on the crystal's structure and ground state.", "In our tests on oxides, the gap in r²SCAN with a U missed measured ones by 0.5 eV on average, and was about as often too wide as too narrow.", "r²SCAN+U can choose the wrong magnetic order, or give one to a crystal that really has none."], "caution": "Some of these results are doubtful; see the notes after them.", "values": {"neel_temperature_K": null, "mean_field_temperature_K": null, "curie_weiss_temperature_K": -38, "model_keeps_the_order": false, "magnon_bandwidth_meV": null, "mean_spins_with_what_they_induce_μB": {"Fe": 5.0}, "chief_couplings": [{"pair": "Fe–Fe", "distance_Å": 5.23, "neighbours": 6, "spins": "67% opposed", "J_meV": -1.64}]}, "structure": {"cell": {"a": 5.229, "c": 6.152}, "sites": [["Rb", "1a", 0, 0, 0], ["Fe", "1d", "1/3", "2/3", 0.5], ["Os", "1f", "2/3", "1/3", 0.5], ["O", "6l", 0.412, 0.022, 0.6752]], "relaxed_in": "r²SCAN+U (U = 2.5 eV on Fe)", "starting_structure": "a calculated one from the Alexandria database"}, "ground_state": {"method": "r²SCAN+U", "program": "dft", "energy_above_hull_meV_per_atom": 115, "magnetic_order": "antiferromagnetic"}, "notes_on_the_results": {"notes": ["They are fitted to E = −Σ J e·e over pairs of unit vectors, so a positive J favours parallel spins. There are 5 couplings, out to 9.1 Å, which take in those of longer bonds. Of the couplings, 4 are too small to tell from none, and taken as none. The fit misses the energies by 0.09 meV per spin, where those energies span 6.7 meV per spin. So large a misfit could hide weak couplings that matter, so the results are rough.", "All of one atom's couplings add up to: Fe +3.29 meV. In such a sum each counts as positive where it favours this order. In the model, parallel spins lie 6.6 meV per spin above this order, with the structure held.", "Cooled in UppASD, the model ends in a spiral or canted state, 0.82 meV per spin below this order. That gain is 33.3% of the cooled state's energy. In that state the Fe–Fe pairs at 5.23 Å that are parallel in this order have a mean cosine of −0.50, and the Fe–Fe pairs at 5.23 Å that are opposed in this order have a mean cosine of −0.50.", "In a classical Monte Carlo (UppASD) the cooled state orders at 5.8 K, against 19 K in mean field. Since that state isn't the collinear order that was calculated, neither of its temperatures is given as a value. In one direction its order has next to no stiffness, since its layers or chains are hardly coupled or since couplings cancel, and a lone layer or chain of such spins never quite orders. So the Monte Carlo's figure is only an estimate: the temperature at which the order spreads across the finite sample that was simulated, or across one of its layers. Whether and where the real crystal orders would depend on its anisotropy and on quantum fluctuations, which are left out."]}, "run_times": {"this_property": ["r²SCAN+U single point, 14 runs (spin-polarised): from 13 s (36 atoms, 45 k-points) to 74 s (36 atoms, 40 k-points) on 16 vCPUs, summing to 7.6 min.", "r²SCAN+U single point, 2 runs (18 atoms, 75 k-points, spin-polarised): 24 to 25 s each on 4 vCPUs (Intel Xeon).", "UppASD, classical Heisenberg Monte Carlo temperature scan with the model's ground state (2 spins and 6 couplings per cell, supercells of some thousands of spins): 46 s on 16 vCPUs (AMD EPYC).", "Together these used 2.3 vCPU-hours."]}}